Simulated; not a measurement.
{"formula": "RbBBr4", "space_group": "Cmcm", "property": "band gap", "method": {"name": "HSE06, without phonons or spin–orbit coupling, but for the values that name the coupling", "program": "dft"}, "notes": ["Coordinates of k are in the reciprocal axes of the conventional cell."], "caution": "The crystal's structure or ground state is in some doubt; see the notes after the results.", "structure": {"cell": {"a": 7.003, "b": 11.83, "c": 9.542}, "sites": [["Rb", "4c", 0, 0.1609, 0.25], ["B", "4c", 0, 0.8061, 0.25], ["Br", "8f", 0, 0.2961, 0.5801], ["Br", "8g", 0.2348, 0.9069, 0.25]], "relaxed_in": "r²SCAN+rVV10", "starting_structure": "a calculated one from the Alexandria database"}, "values": {"band_gap_eV": 5.94, "gap_type": "indirect, but nearly direct", "valence_top_at": "zone-boundary point k = (0, 1, 0)", "conduction_bottom_at": "Γ", "least_direct_gap_eV": 5.97, "least_direct_gap_at": "Γ", "band_gap_with_spin_orbit_eV": 5.88}, "ground_state": {"method": "r²SCAN+rVV10", "program": "dft", "energy_above_hull_meV_per_atom": 14, "band_gap_eV": 5.12, "magnetic_order": "none"}, "notes_on_the_results": {"notes": ["The gap with spin–orbit coupling is HSE06's, less the 0.06 eV that the coupling takes from the gap in r²SCAN on this structure.", "The remaining notes are on the crystal's structure and ground state.", "The crystal's relaxation began in space group P2_1/m with 12 atoms in the primitive cell, and ended within 0.03 Å of the higher symmetry of space group Cmcm.", "The crystal lies 14 meV per atom above another structure of this formula, one built by analogy with a form of RbBCl₄, in space group Pnma."], "on_the_method": {"known_error": "In our tests on ten ionic halides to which it gave 4 to 6 eV, HSE06 was 1.1 to 2.6 eV narrower than the measured band gap."}}, "run_times": {"this_property": ["HSE06 single point with band energies (12 atoms, 20 k-points, bands at 7 k-points): 17 s on 16 vCPUs (Intel Xeon).", "r²SCAN single point, 2 runs (12 atoms): 9 s (24 k-points) and 19 s (96 k-points) on 4 vCPUs (Intel Xeon).", "r²SCAN single point with band energies (12 atoms, 24 k-points, bands at 70 k-points): 18 s on 16 vCPUs (Intel Xeon).", "r²SCAN single point with band energies (12 atoms, 24 k-points, bands at 20 k-points): 14 s on 4 vCPUs (Intel Xeon).", "r²SCAN+SOC single point with band energies (12 atoms, 24 k-points, with a search for the band edges over many further k-points): 10 s on 16 vCPUs (AMD EPYC).", "Together these used 15 vCPU-minutes.", "Of these, the runs added for a study of the band edges with spin–orbit coupling (methods run: r²SCAN, r²SCAN+SOC) used 10 vCPU-minutes.", "A calculation may also rest on runs that weren't added for it."]}}